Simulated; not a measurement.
{"property": "hyperfine couplings of a paramagnetic defect, as ESR and ENDOR would see them", "host": "germanium", "formula": "Ge", "defect": "Bi on a site of Ge next to C on a site of Ge", "symbol": "Bi_Ge–C_Ge", "charge": 0, "spin_S": "1/2", "method": "Every coupling is calculated by DFT, and not measured, in the plane-wave PAW program VASP 6.6.1 (a patched build), with the tensors as in Szász, Hornos, Marsman and Gali (Phys. Rev. B 88, 075202). Each is under its method's name: the screened hybrid HSE06; DD-PBE0, an unscreened hybrid with a share of 1/ε∞ = 0.065 of exact exchange (with ε∞ from HSE06 in our DFT code); the meta-GGA r²SCAN; or the GGA PBEsol. With less exact exchange a trapped carrier tends to spread further. The cell has 216 sites, on the measured lattice (at 298 K, doi:10.1107/S0021889875010965), with one mean-value k-point, a cutoff of 400 eV and the PAW files Bi_d, C and Ge_GW. The starting structure and the spin came from an earlier search over sites, shapes and spins, in r²SCAN and HSE06 in our DFT code. HSE06 relaxed it at that spin, aiming at forces under 0.05 eV/Å. Each method was then made self-consistent at that one structure and spin, from HSE06's orbitals. To show the one k-point's error, which is probably smaller in the hybrids, PBEsol was also run on a 2×2×2 Monkhorst–Pack mesh. The contact term includes VASP's perturbative term for the core's polarisation at C, which VASP finds with a GGA's potential in every method. It leaves out the frozen core's polarisation at Bi and Ge. No quadrupole coupling is given for Bi and Ge, as the field gradient there depends too much on the PAW file or on spin–orbit coupling. The calculation is scalar-relativistic, with no spin–orbit coupling, and so has no g shift and no orbital term. It has no vibrations either. Nuclear spins, moments and abundances are from EasySpin's table, after Stone (IAEA INDC(NDS)-0658 and 0650).", "lab_check": "For nuclei other than transition-metal guests' own, the method passed its check against 73 measured couplings of 45 centres: HSE06's median error in a coupling's size was 7%, with 65 within 30%. DD-PBE0's was 7%, r²SCAN's 10% and PBEsol's 19%. HSE06's median error in 16 measured quadrupole couplings' sizes was 8%, and 58 of 71 centres had the point group of their source's model. Signs weren't checked, and many of the measured values were read from abstracts or from others' tables. Another 8 measured centres have no finished calculation.", "known_error": "In tests in HSE06 on a few centres, the largest coupling of the atom with the most spin changed by up to 7% in a cell twice as large (5 centres, in SiC, AlN, Si₃N₄ and HfO₂), by up to 3% with a higher cutoff and finer grids (9 centres), and by under 1% when relaxed further (10). In the first two of those tests, weaker couplings changed by up to 11% and 6%. All of those were at the Γ point. For five more centres in smaller cells of InGaZnO₄, In₂O₃ and ZnO, three of them at a mean-value point, the higher cutoff and finer grids changed none by over 4%. In narrower gaps the spin reaches further, and the errors are larger: for Se⁺ in Si, in PBEsol, 512 sites on a mesh changed the nearest Si's coupling by about 20%, and a weaker one by over a factor of two. Each PAW file was tested on a few small radicals or free ions, against all-electron X2C in PySCF in the same functional, with the coupling's operator by our own code. Each isotope below has VASP's error in a for the worst test with s-like spin, and for the worst with pure p or d spin, whose a comes from polarisation alone, where there was such a test. Those errors are percentages of the all-electron HSE06 value, and a positive one lies on the side away from zero. With p or d spin, much of r²SCAN's and PBEsol's difference from HSE06 in a is this error in the core's treatment, so b and the atoms' spins compare the functionals more fairly. The field gradients weren't tested in that way. Quadrupole couplings of B, Zn, Ga, Ge and In may be somewhat off. Searching 61 defects again, with three times the random moves, found a lower state at 7 of their 183 stable charges (4%).", "definitions": "Couplings are for H = S·A·I, with the state's whole spin S, and include the sign of the isotope's magnetic moment. The isotropic part a is the contact term. The axial part b is half of the dipolar principal value of largest size, so an axial tensor has a + 2b along its axis and a − b across it. At g = 2, 28.0 MHz splits a line by 1 mT. Vzz is the electric field gradient's principal value of largest size, and η is |Vxx − Vyy|/|Vzz|. In the methods other than HSE06, b and Vzz are from the principal values whose axes lie nearest to HSE06's. An atom's spin is the net spin, in electrons, of all the space that is nearer to it than to any other atom, so a vacancy's is shared among its neighbours. The parts by angular momentum are those within its PAW sphere, which misses much of a diffuse orbital and can take in some of a neighbour's. Places are in Å from the defect's middle. They and the axes are in the Cartesian frame of the primitive cell below. A small v is a vacancy.", "structure_in_HSE06": {"in_words": "One Bi lies 0.33 Å from a 4-fold site of Ge, with 1 C at 2.56 Å and 3 Ge at 2.71 to 2.72 Å. One C lies 0.44 Å from a 4-fold site of Ge, with 3 Ge at 2.03 to 2.04 Å and 1 Bi at 2.56 Å. Those two atoms are 2.56 Å apart.", "atoms_as_element_x_y_z_spin": ["Bi -0.75 0.73 -0.73 0.06", "C 0.75 -0.73 0.73 0.37", "Ge 1.79 -1.79 -0.65 0.00", "Ge 1.79 0.65 1.79 0.00", "Ge -0.65 -1.78 1.78 0.00", "Ge -2.43 -0.53 -2.44 0.08", "Ge -2.43 2.44 0.53 0.08", "Ge 0.54 2.43 -2.43 0.08"]}, "spin_on_all_atoms_by_element": {"HSE06": {"Bi": 0.06, "C": 0.37, "Ge": 0.57}, "DD-PBE0": {"Bi": 0.06, "C": 0.29, "Ge": 0.65}, "r²SCAN": {"Bi": 0.05, "C": 0.35, "Ge": 0.6}, "PBEsol": {"Bi": 0.06, "C": 0.23, "Ge": 0.71}, "PBEsol on the mesh": {"Bi": 0.06, "C": 0.23, "Ge": 0.72}}, "isotopes": {"²⁰⁹Bi": {"I": "9/2", "γ/2π_MHz/T": 6.962, "Q_barn": -0.516, "natural_abundance_percent": 100.0, "tests_on_radicals": {"with s-like spin": {"all_electron_a_in_HSE06_MHz": 4787, "VASP's_error_percent": {"HSE06": 11, "r²SCAN": 16, "PBEsol": 15}}, "with pure p spin": {"all_electron_a_in_HSE06_MHz": -1416, "VASP's_error_percent": {"HSE06": 11, "r²SCAN": 11, "PBEsol": 9}}, "VASP's_error_in_b_in_HSE06_percent": 3}}, "¹³C": {"I": "1/2", "γ/2π_MHz/T": 10.708, "natural_abundance_percent": 1.07, "tests_on_radicals": {"with s-like spin": {"all_electron_a_in_HSE06_MHz": 288, "VASP's_error_percent": {"HSE06": 1, "r²SCAN": 9, "PBEsol": 5}}, "with pure p spin": {"all_electron_a_in_HSE06_MHz": 83.2, "VASP's_error_percent": {"HSE06": 5, "r²SCAN": 40, "PBEsol": 19}}, "VASP's_error_in_b_in_HSE06_percent": 3}}, "⁷³Ge": {"I": "9/2", "γ/2π_MHz/T": -1.49, "Q_barn": -0.19, "natural_abundance_percent": 7.73, "tests_on_radicals": {"with s-like spin": {"all_electron_a_in_HSE06_MHz": -209, "VASP's_error_percent": {"HSE06": 1, "r²SCAN": -2, "PBEsol": 1}}, "with pure p spin": {"all_electron_a_in_HSE06_MHz": -60.2, "VASP's_error_percent": {"HSE06": -3, "r²SCAN": -14, "PBEsol": 0}}, "VASP's_error_in_b_in_HSE06_percent": 1}}}, "about_the_shells": "No symmetry was imposed on the runs. The approximate point group has those of the crystal's operations that keep the nearby atoms within 0.07 Å (0.2 Å in a flexible network, if its bonds match), and the main spins and their couplings within 15%, in HSE06 or on a mesh if one was run. Spins and tensors are averaged over it, since the supercell and its k-point often have less symmetry than the defect. Where they split like nuclei by more than that, the group found is too low. A shell is the nuclei of one element that lie about as far from the defect's middle and whose principal values match within about 5% of the largest, by symmetry or by chance. Its values are their mean, and its place, neighbours and axis are those of one of them. Only the defect's own atoms, those with the most spin and the most strongly coupled are given, and none that lies nearly as close to the defect's image in the next cell. The values are for one frozen structure, whose spin can be gathered on fewer atoms than ESR finds. A real centre that hops or tunnels between like distortions shows their average, and one on another of the host's sites may differ.", "approximate_point_group": "C3v", "shells": [{"nucleus": "²⁰⁹Bi", "count": 1, "role": "the defect's own", "place_Å": "-0.75 0.73 -0.73", "from_the_nearest_atom_with_the_most_spin_Å": 2.56, "neighbours": "1 C at 2.56 Å and 3 Ge at 2.71 to 2.72 Å", "spin_on_each_atom": {"HSE06": 0.058, "DD-PBE0": 0.064, "r²SCAN": 0.048, "PBEsol": 0.061, "PBEsol on the mesh": 0.058}, "spin_in_its_sphere_in_HSE06": {"s": 0.064, "p": -0.024, "d": 0.007}, "isotropic_a_MHz": {"HSE06": 7680, "DD-PBE0": 6317, "r²SCAN": 7402, "PBEsol": 5135, "PBEsol on the mesh": 5307}, "axial_b_MHz": {"HSE06": -8.06, "DD-PBE0": 3.35, "r²SCAN": -13.0, "PBEsol": 7.03, "PBEsol on the mesh": 6.31}, "principal_values_in_HSE06_MHz": [7688, 7688, 7664]}, {"nucleus": "¹³C", "count": 1, "role": "the defect's own and the one with the most spin in HSE06", "place_Å": "0.75 -0.73 0.73", "neighbours": "3 Ge at 2.03 to 2.04 Å and 1 Bi at 2.56 Å", "spin_on_each_atom": {"HSE06": 0.366, "DD-PBE0": 0.289, "r²SCAN": 0.354, "PBEsol": 0.233, "PBEsol on the mesh": 0.226}, "spin_in_its_sphere_in_HSE06": {"s": 0.03, "p": 0.189}, "isotropic_a_MHz": {"HSE06": 183, "DD-PBE0": 141, "r²SCAN": 201, "PBEsol": 118, "PBEsol on the mesh": 99.1}, "core's_part_of_a_in_HSE06_MHz": -36.8, "axial_b_MHz": {"HSE06": 31.7, "DD-PBE0": 25.1, "r²SCAN": 31.2, "PBEsol": 19.4, "PBEsol on the mesh": 19.2}, "principal_values_in_HSE06_MHz": [246, 151, 151], "axis_of_b_in_HSE06": "0.58 -0.58 0.58"}, {"nucleus": "⁷³Ge", "count": 3, "place_Å": "0.54 2.43 -2.43", "from_the_nearest_atom_with_the_most_spin_Å": 4.47, "neighbours": "3 Ge at 2.43 Å and 1 Bi at 2.72 Å", "spin_on_each_atom": {"HSE06": 0.081, "DD-PBE0": 0.071, "r²SCAN": 0.08, "PBEsol": 0.059, "PBEsol on the mesh": 0.06}, "spin_in_its_sphere_in_HSE06": {"s": 0.006, "p": 0.036}, "isotropic_a_MHz": {"HSE06": -18.6, "DD-PBE0": -15.5, "r²SCAN": -18.9, "PBEsol": -13.8, "PBEsol on the mesh": -14.6}, "axial_b_MHz": {"HSE06": -3.79, "DD-PBE0": -3.27, "r²SCAN": -3.8, "PBEsol": -2.68, "PBEsol on the mesh": -2.71}, "principal_values_in_HSE06_MHz": [-26.2, -15.0, -14.6], "axis_of_b_in_HSE06": "0.60 0.57 -0.57"}, {"nucleus": "⁷³Ge", "count": 3, "place_Å": "0.49 5.18 -5.18", "from_the_nearest_atom_with_the_most_spin_Å": 8.37, "neighbours": "4 Ge at 2.45 Å", "spin_on_each_atom": {"HSE06": 0.015, "DD-PBE0": 0.015, "r²SCAN": 0.015, "PBEsol": 0.014, "PBEsol on the mesh": 0.013}, "spin_in_its_sphere_in_HSE06": {"s": 0.003, "p": 0.005}, "isotropic_a_MHz": {"HSE06": -11.1, "DD-PBE0": -12.0, "r²SCAN": -11.9, "PBEsol": -12.5, "PBEsol on the mesh": -10.4}, "axial_b_MHz": {"HSE06": -0.64, "DD-PBE0": -0.55, "r²SCAN": -0.65, "PBEsol": -0.45, "PBEsol on the mesh": -0.44}, "principal_values_in_HSE06_MHz": [-12.4, -10.6, -10.4], "axis_of_b_in_HSE06": "0.73 0.49 -0.49"}, {"nucleus": "⁷³Ge", "count": 3, "place_Å": "0.51 -3.31 3.31", "from_the_nearest_atom_with_the_most_spin_Å": 3.65, "neighbours": "4 Ge at 2.44 to 2.46 Å", "spin_on_each_atom": {"HSE06": 0.013, "DD-PBE0": 0.013, "r²SCAN": 0.013, "PBEsol": 0.013, "PBEsol on the mesh": 0.011}, "spin_in_its_sphere_in_HSE06": {"s": 0.002, "p": 0.004, "d": 0.001}, "isotropic_a_MHz": {"HSE06": -7.7, "DD-PBE0": -8.67, "r²SCAN": -8.61, "PBEsol": -9.13, "PBEsol on the mesh": -8.08}, "axial_b_MHz": {"HSE06": -0.5, "DD-PBE0": -0.43, "r²SCAN": -0.53, "PBEsol": -0.38, "PBEsol on the mesh": -0.32}, "principal_values_in_HSE06_MHz": [-8.7, -7.29, -7.11], "axis_of_b_in_HSE06": "0.67 -0.52 0.52"}, {"nucleus": "⁷³Ge", "count": 3, "place_Å": "-0.92 -4.72 4.72", "from_the_nearest_atom_with_the_most_spin_Å": 5.88, "neighbours": "4 Ge at 2.45 to 2.46 Å", "spin_on_each_atom": {"HSE06": 0.009, "DD-PBE0": 0.01, "r²SCAN": 0.01, "PBEsol": 0.01, "PBEsol on the mesh": 0.009}, "spin_in_its_sphere_in_HSE06": {"s": 0.002, "p": 0.004}, "isotropic_a_MHz": {"HSE06": -7.42, "DD-PBE0": -9.46, "r²SCAN": -8.65, "PBEsol": -10.8, "PBEsol on the mesh": -9.54}, "axial_b_MHz": {"HSE06": -0.4, "DD-PBE0": -0.35, "r²SCAN": -0.42, "PBEsol": -0.3, "PBEsol on the mesh": -0.28}, "principal_values_in_HSE06_MHz": [-8.21, -7.06, -6.98], "axis_of_b_in_HSE06": "0.64 0.54 -0.54"}, {"nucleus": "⁷³Ge", "count": 3, "place_Å": "-0.95 3.78 -3.78", "from_the_nearest_atom_with_the_most_spin_Å": 6.61, "neighbours": "4 Ge at 2.43 to 2.45 Å", "spin_on_each_atom": {"HSE06": 0.017, "DD-PBE0": 0.016, "r²SCAN": 0.015, "PBEsol": 0.015, "PBEsol on the mesh": 0.015}, "spin_in_its_sphere_in_HSE06": {"s": 0.001, "p": 0.004, "d": 0.002}, "isotropic_a_MHz": {"HSE06": -6.39, "DD-PBE0": -6.35, "r²SCAN": -6.76, "PBEsol": -6.45, "PBEsol on the mesh": -5.0}, "axial_b_MHz": {"HSE06": -0.63, "DD-PBE0": -0.53, "r²SCAN": -0.59, "PBEsol": -0.42, "PBEsol on the mesh": -0.45}, "principal_values_in_HSE06_MHz": [-7.66, -5.96, -5.56], "axis_of_b_in_HSE06": "0.75 -0.47 0.47"}, {"nucleus": "⁷³Ge", "count": 3, "place_Å": "-0.93 6.59 -6.59", "from_the_nearest_atom_with_the_most_spin_Å": 10.5, "neighbours": "4 Ge at 2.45 Å", "spin_on_each_atom": {"HSE06": 0.008, "DD-PBE0": 0.009, "r²SCAN": 0.009, "PBEsol": 0.009, "PBEsol on the mesh": 0.008}, "spin_in_its_sphere_in_HSE06": {"s": 0.002, "p": 0.002}, "isotropic_a_MHz": {"HSE06": -6.51, "DD-PBE0": -8.04, "r²SCAN": -7.53, "PBEsol": -9.05, "PBEsol on the mesh": -8.65}, "axial_b_MHz": {"HSE06": -0.26, "DD-PBE0": -0.22, "r²SCAN": -0.27, "PBEsol": -0.17, "PBEsol on the mesh": -0.2}, "principal_values_in_HSE06_MHz": [-7.03, -6.28, -6.21], "axis_of_b_in_HSE06": "0.69 -0.51 0.51"}], "agreement_between_methods": {"about": "Each is against HSE06. The overlap is 1 − Σ|s − s′|/Σ(|s| + |s′|) over all atoms, and is 1 where their spins are the same. The counts and the mean are over the shells above that have a principal value of 5 MHz or more in HSE06, and the mean is of the changes' sizes, in the principal value whose axis lies nearest to that of HSE06's largest.", "DD-PBE0": {"overlap_of_the_atoms'_spins": 0.89, "shells_with_the_same_sign_of_a": "8 of 8", "same_strongest_shell": true, "mean_change_in_the_largest_principal_value_percent": 15}, "r²SCAN": {"overlap_of_the_atoms'_spins": 0.96, "shells_with_the_same_sign_of_a": "8 of 8", "same_strongest_shell": true, "mean_change_in_the_largest_principal_value_percent": 8}, "PBEsol": {"overlap_of_the_atoms'_spins": 0.79, "shells_with_the_same_sign_of_a": "8 of 8", "same_strongest_shell": true, "mean_change_in_the_largest_principal_value_percent": 24}}, "host_crystal": {"space_group": "Fd-3m", "primitive_cell_Å": ["0.0000 2.8289 -2.8289", "-2.8285 -2.8288 0.0000", "0.0000 2.8289 2.8289"], "supercell_matrix": [[3, 6, 3], [3, 0, 3], [3, 0, -3]], "nearest_image_Å": 17}, "run_times": ["a rough start in PBEsol or PBEsol+U, an HSE06 relaxation, and the couplings in HSE06 and then in the three other methods, and in PBEsol on a mesh, in VASP (216 atoms): 12,870 s on 32 vCPUs (Intel Xeon)."]}